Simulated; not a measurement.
{"formula": "Ba2PdCu3Sn4", "space_group": "P-4m2", "property": "Mössbauer parameters", "of": {"nucleus": "119Sn"}, "method": {"name": "r²SCAN", "program": "dft", "known_error": "In our tests its isomer shifts missed 27 measured ones by 0.12 mm/s on average, and its splittings were typically a quarter off, and too large for tin(II)."}, "notes": ["The parameters are for atoms at rest. Velocities are for the γ ray of 23.87 keV. The splitting has the sign of eQVzz, for the excited level's tabulated quadrupole moment Q of −132 mb (Stone, IAEA, INDC(NDS)-0833, 2021). A site's number counts its element's sites in the structure's order.", "The isomer shift is against CaSnO₃ or SnO₂, from the density at the nucleus by a straight line that is fitted to the measured shifts of 27 sites. How well it ranks similar crystals hasn't been tested.", "Spin–orbit coupling is left out, which can move the gradients at and beside Sn. In our tests it moved some heavy elements' by next to nothing, and Bi's in Bi₂Se₃ by over half.", "Where the asymmetry is near 1, the signs and Vzz's axis say little."], "values": {"sites": {"Sn1": {"isomer_shift_mm_per_s": 2.11, "quadrupole_splitting_mm_per_s": 1.5, "Vzz_1e21_V_per_m2": -18.1, "asymmetry": 0, "Vzz_axis": "along c"}, "Sn2": {"isomer_shift_mm_per_s": 2.12, "quadrupole_splitting_mm_per_s": 1.42, "Vzz_1e21_V_per_m2": -17.1, "asymmetry": 0, "Vzz_axis": "along c"}, "Sn3": {"isomer_shift_mm_per_s": 1.9, "quadrupole_splitting_mm_per_s": -0.24, "Vzz_1e21_V_per_m2": 2.58, "asymmetry": 0.94, "Vzz_axis": "along c (towards a neighbouring Cu)"}}, "mean_isomer_shift_mm_per_s": 2.01}, "structure": {"cell": {"a": 4.688, "c": 10.856}, "sites": [["Ba", "2g", 0, 0.5, 0.244], ["Pd", "1a", 0, 0, 0], ["Cu", "1b", 0.5, 0.5, 0], ["Cu", "2g", 0, 0.5, 0.6293], ["Sn", "1c", 0.5, 0.5, 0.5], ["Sn", "1d", 0, 0, 0.5], ["Sn", "2g", 0, 0.5, 0.8815]], "relaxed_in": "r²SCAN", "starting_structure": "a calculated one from the Alexandria database"}, "ground_state": {"method": "r²SCAN", "program": "dft", "energy_above_hull_meV_per_atom": 65, "magnetic_order": "none"}, "notes_on_the_results": {"notes": ["By Löwdin's projections, Sn1's valence shell holds 1.49 s and 2.87 p electrons, of which the p orbital along the axis of Vzz holds 1.13 electrons, and the two across it 0.87 each on average; Sn2's valence shell holds 1.50 s and 2.87 p electrons, of which the p orbital along the axis of Vzz holds 1.12 electrons, and the two across it 0.88 each on average; Sn3's valence shell holds 1.43 s and 2.99 p electrons, of which the p orbital along the axis of Vzz holds 1.00 electrons, and the two across it 1.00 each on average. These counts move charge from anions to cations, so they compare only between sites with like neighbours, and to about 0.03 electron. In our tests such counts followed large changes of a gradient, but not always those of about 10%. In a few test crystals an s electron was worth about +3.6 mm/s of shift, and a p electron −0.4."]}, "run_times": {"this_property": ["r²SCAN single point with electric field gradients (10 atoms, 1,620 k-points): 40 s on 16 vCPUs (AMD EPYC).", "r²SCAN single point with electric field gradients (10 atoms, 768 k-points): 85 s on 4 vCPUs (AMD EPYC).", "r²SCAN single point (10 atoms, 384 k-points): 60 s on 4 vCPUs (AMD EPYC).", "Together these used 20 vCPU-minutes."]}}